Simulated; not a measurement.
{"material": "amorphous Ti₀.₈Sc₀.₂O₁.₆₃N₀.₁₈ on Si₃Ge", "family": "amorphous insulators on silicon, germanium and other cubic channels", "design": {"channel": "Si3Ge", "host": "Ti", "guest": "Sc", "share": 0.2, "nitrogen": 0.1}, "what": "one cell of amorphous Ti₀.₈Sc₀.₂O₁.₆₃N₀.₁₈", "formula": "Sc8Ti32N8O64", "method": "Quenched from the melt with the learned potential PET-MAD, which also gave the vibrations, and relaxed with its cell in r²SCAN (our DFT code). The gap with vibrations is from one snapshot, so its difference from the gap at rest is noisy. A gap is at Γ. It passes over one filled level for every 20 anions, and up to as many empty ones that are spread over fewer than ten atoms. The number of empty levels that are passed over is 3 in r²SCAN, 3 in HSE06, and in dielectric-dependent PBE0 3 at rest and 2 in the snapshot. So those four gaps may not all end on the same level. With 2 empty levels passed over in each, and the same filled ones, the gaps would be 3.18, 4.31, 4.80 and 4.59 eV. Our DFT code is version 0.2.0, and VASP is version 6.6.1, in our patched build r10. PET-MAD gives forces in two ways, as the gradient of its energy and by a quicker direct prediction, which needn't agree with it. This cell was quenched with the gradient, and the glasses in the method's own check against measurements with the direct forces. The optical permittivity is from r²SCAN in VASP.", "check_against_measurements": {"summary": "This method failed its check, against internal photoemission from one group on 12 channels and photoemission from seven groups on silicon. Between channels, a change in the insulator's conduction edge over the channel's valence edge was 0.68 eV off (root mean square), where 0.5 was allowed and predicting no change gives 0.70. A change of insulator was 0.69 eV off for electrons, against 0.64, and 0.87 for holes, against 0.92. Without silica, both were about twice as far off as predicting no change. Against internal photoemission, the conduction edges of insulators other than silica lay 0.5 eV too low on silicon, on average, and 0.5 eV too high on germanium. Barriers for holes were 0.7 eV too high on average, and Al₂O₃'s and HfO₂'s on silicon 0.9 to 2.3 eV too high. Nine of the alloy channels weren't compared, SiGe among them. The channel's gap, which the barrier for electrons subtracts, is unchecked, as are the density, the permittivity and the bonds.", "properties": {}}, "caveats": ["By our own rule, a cell is partly crystallised if its cations' strongest Bragg peak is over half a perfect crystal's. Glassy ones have 0.15 to 0.4 of it, and some lie between.", "The hybrid's gaps of these glasses can miss those of real films by about 2 eV either way. Silica's is 9.9 eV against a measured 8.9 (Afanas'ev and Stesmans, 2000)."], "quench_ps": 14.7, "partly_crystallised": false, "density_g_cm3": 3.293, "optical_permittivity_zz": 4.546, "gap_ev": {"r2scan": 3.313, "hse06": 4.394, "dielectric_dependent_pbe0": 4.888, "dielectric_dependent_pbe0_with_vibrations": 4.592}, "cations": {"Sc": {"anions_around": 6.0, "median_bond_angstrom": 2.133}, "Ti": {"anions_around": 4.969, "median_bond_angstrom": 1.909}}, "largest_force_left_ev_angstrom": 0.042, "structure_from_learned_potential": {"lattice_angstrom": [[11.472, 0.0, 0.0], [0.0, 11.472, 0.0], [0.0, 0.0, 11.472]], "sites_fractional": [["O", 0.6255, 0.3743, 0.3503], ["Ti", 0.1935, 0.938, 0.1203], ["Ti", 0.8933, 0.0785, 0.4215], ["Sc", 0.3675, 0.4882, 0.4864], ["Ti", 0.0003, 0.2815, 0.8013], ["O", 0.5777, 0.6892, 0.2251], ["O", 0.8421, 0.2086, 0.3528], ["O", 0.8969, 0.8988, 0.4049], ["Ti", 0.8027, 0.1854, 0.0805], ["N", 0.2146, 0.5045, 0.9122], ["O", 0.4976, 0.7817, 0.7574], ["Ti", 0.6584, 0.5826, 0.1337], ["Ti", 0.5806, 0.0466, 0.0783], ["O", 0.7243, 0.0307, 0.7704], ["O", 0.496, 0.1393, 0.4244], ["O", 0.0041, 0.4653, 0.7899], ["O", 0.1303, 0.2934, 0.7091], ["O", 0.5598, 0.4613, 0.1317], ["O", 0.4487, 0.5734, 0.8578], ["Sc", 0.6697, 0.1969, 0.3554], ["Ti", 0.2938, 0.7717, 0.4595], ["Ti", 0.8751, 0.473, 0.6544], ["Sc", 0.2198, 0.2091, 0.5697], ["Ti", 0.0652, 0.3724, 0.4292], ["O", 0.0322, 0.0442, 0.3209], ["O", 0.1404, 0.9915, 0.9787], ["Ti", 0.1854, 0.051, 0.8127], ["N", 0.3966, 0.3457, 0.8585], ["O", 0.9395, 0.4573, 0.3577], ["Ti", 0.9453, 0.4246, 0.1988], ["O", 0.5845, 0.8821, 0.049], ["Ti", 0.3505, 0.8582, 0.7677], ["O", 0.6973, 0.789, 0.835], ["O", 0.7329, 0.0328, 0.0007], ["O", 0.571, 0.2367, 0.7542], ["O", 0.9385, 0.1034, 0.0881], ["Ti", 0.852, 0.6043, 0.3503], ["N", 0.0085, 0.1093, 0.8266], ["Ti", 0.5252, 0.1768, 0.5908], ["O", 0.0306, 0.5208, 0.1039], ["Ti", 0.4161, 0.1833, 0.8275], ["O", 0.0625, 0.2214, 0.4629], ["Ti", 0.0299, 0.849, 0.3332], ["Ti", 0.5654, 0.7073, 0.4007], ["O", 0.2364, 0.0724, 0.2042], ["O", 0.6729, 0.1509, 0.1744], ["O", 0.0066, 0.462, 0.5619], ["N", 0.8171, 0.5595, 0.1955], ["Ti", 0.7418, 0.8639, 0.9702], ["Ti", 0.6672, 0.1493, 0.8573], ["O", 0.8979, 0.9029, 0.8919], ["O", 0.2581, 0.1802, 0.8999], ["O", 0.0653, 0.8525, 0.1659], ["O", 0.7759, 0.2397, 0.9316], ["O", 0.774, 0.4929, 0.5286], ["Ti", 0.4734, 0.4389, 0.7476], ["O", 0.3552, 0.0145, 0.808], ["O", 0.8506, 0.3281, 0.1295], ["O", 0.6484, 0.6238, 0.9825], ["O", 0.8861, 0.6307, 0.7064], ["O", 0.0018, 0.6665, 0.9314], ["O", 0.3313, 0.511, 0.6832], ["N", 0.9722, 0.6976, 0.3093], ["O", 0.3715, 0.1962, 0.6558], ["O", 0.175, 0.8956, 0.7853], ["O", 0.2661, 0.1574, 0.4001], ["O", 0.8127, 0.7851, 0.0797], ["Ti", 0.1482, 0.8981, 0.6103], ["Ti", 0.2557, 0.3397, 0.9506], ["Ti", 0.4328, 0.3859, 0.1935], ["N", 0.1512, 0.853, 0.4426], ["O", 0.211, 0.3879, 0.5069], ["O", 0.4506, 0.2269, 0.2146], ["O", 0.3747, 0.4461, 0.3192], ["O", 0.4899, 0.3855, 0.5842], ["O", 0.4222, 0.7858, 0.3521], ["Sc", 0.6229, 0.8917, 0.6908], ["Ti", 0.5931, 0.6511, 0.8347], ["Ti", 0.399, 0.1133, 0.3015], ["Ti", 0.0587, 0.5038, 0.9389], ["O", 0.9144, 0.0817, 0.5734], ["O", 0.5895, 0.8256, 0.5094], ["O", 0.7351, 0.7191, 0.3898], ["O", 0.5343, 0.5732, 0.4689], ["N", 0.3024, 0.8309, 0.6126], ["O", 0.0839, 0.3176, 0.2661], ["O", 0.3054, 0.7532, 0.8817], ["O", 0.6232, 0.5242, 0.7452], ["O", 0.4793, 0.9981, 0.2135], ["O", 0.7253, 0.0269, 0.4152], ["Ti", 0.9815, 0.0212, 0.9592], ["Sc", 0.9532, 0.6916, 0.1213], ["Sc", 0.4676, 0.8259, 0.1773], ["Ti", 0.1327, 0.1616, 0.3049], ["O", 0.1654, 0.057, 0.642], ["O", 0.0706, 0.3312, 0.9485], ["O", 0.1405, 0.6448, 0.7262], ["O", 0.8684, 0.3226, 0.7141], ["N", 0.5259, 0.1223, 0.9473], ["O", 0.0016, 0.8446, 0.6703], ["Ti", 0.0014, 0.7119, 0.7706], ["Sc", 0.8883, 0.9861, 0.711], ["O", 0.5392, 0.033, 0.6349], ["O", 0.6637, 0.2543, 0.5335], ["Sc", 0.1479, 0.4706, 0.6676], ["Ti", 0.6344, 0.4121, 0.497], ["Ti", 0.7441, 0.8748, 0.464], ["Ti", 0.2931, 0.6118, 0.8219], ["O", 0.3092, 0.8408, 0.1146], ["O", 0.7806, 0.8759, 0.6141], ["O", 0.2629, 0.623, 0.473], ["O", 0.3083, 0.3657, 0.0932]]}, "structure_after_r2scan": {"lattice_angstrom": [[11.628, 0.019, -0.057], [0.019, 11.477, -0.078], [-0.057, -0.078, 11.441]], "sites_fractional": [["O", 0.6247, 0.3675, 0.355], ["Ti", 0.1955, 0.9327, 0.1186], ["Ti", 0.8923, 0.0752, 0.4248], ["Sc", 0.3683, 0.4899, 0.4855], ["Ti", 0.008, 0.2832, 0.8013], ["O", 0.5787, 0.6861, 0.2262], ["O", 0.8387, 0.2042, 0.3582], ["O", 0.8998, 0.8968, 0.4075], ["Ti", 0.7967, 0.186, 0.0839], ["N", 0.2148, 0.5094, 0.9082], ["O", 0.4967, 0.7858, 0.7582], ["Ti", 0.6575, 0.578, 0.1342], ["Ti", 0.576, 0.0467, 0.082], ["O", 0.7222, 0.0284, 0.7714], ["O", 0.4936, 0.1362, 0.4221], ["O", 0.0088, 0.468, 0.7875], ["O", 0.1357, 0.2952, 0.709], ["O", 0.564, 0.454, 0.133], ["O", 0.4444, 0.5803, 0.8584], ["Sc", 0.6693, 0.1914, 0.3612], ["Ti", 0.2953, 0.7738, 0.4562], ["Ti", 0.8792, 0.4686, 0.6542], ["Sc", 0.2194, 0.2084, 0.5686], ["Ti", 0.0687, 0.3746, 0.4273], ["O", 0.0295, 0.0439, 0.3222], ["O", 0.1438, 0.9921, 0.978], ["Ti", 0.1853, 0.0549, 0.8134], ["N", 0.397, 0.3482, 0.8535], ["O", 0.9449, 0.4614, 0.3538], ["Ti", 0.9528, 0.4219, 0.1959], ["O", 0.5847, 0.8816, 0.0523], ["Ti", 0.3528, 0.8635, 0.7652], ["O", 0.6957, 0.7894, 0.8365], ["O", 0.7243, 0.0352, 0.0032], ["O", 0.5664, 0.2244, 0.7563], ["O", 0.933, 0.105, 0.0858], ["Ti", 0.8568, 0.6067, 0.3425], ["N", 0.0133, 0.1112, 0.8275], ["Ti", 0.5206, 0.1683, 0.5908], ["O", 0.0301, 0.5231, 0.1018], ["Ti", 0.417, 0.182, 0.8272], ["O", 0.0643, 0.2242, 0.4611], ["Ti", 0.0308, 0.8503, 0.332], ["Ti", 0.5682, 0.7044, 0.4007], ["O", 0.2327, 0.0664, 0.206], ["O", 0.6701, 0.1508, 0.1787], ["O", 0.0087, 0.4574, 0.5609], ["N", 0.8182, 0.5643, 0.1902], ["Ti", 0.7393, 0.8673, 0.9729], ["Ti", 0.6628, 0.1445, 0.8621], ["O", 0.8944, 0.913, 0.8938], ["O", 0.2586, 0.1856, 0.8984], ["O", 0.0664, 0.8538, 0.1638], ["O", 0.765, 0.2409, 0.9372], ["O", 0.772, 0.4792, 0.5368], ["Ti", 0.4679, 0.4474, 0.7478], ["O", 0.3541, 0.0205, 0.8053], ["O", 0.8518, 0.3273, 0.1342], ["O", 0.6441, 0.6268, 0.9866], ["O", 0.8863, 0.6284, 0.7008], ["O", 0.0014, 0.6684, 0.9284], ["O", 0.3288, 0.518, 0.6808], ["N", 0.9753, 0.6994, 0.3032], ["O", 0.3712, 0.1941, 0.6512], ["O", 0.1788, 0.8995, 0.7822], ["O", 0.2641, 0.1576, 0.3984], ["O", 0.8161, 0.7926, 0.0797], ["Ti", 0.1466, 0.8978, 0.6114], ["Ti", 0.2597, 0.3453, 0.9462], ["Ti", 0.4348, 0.3834, 0.1919], ["N", 0.1525, 0.8542, 0.4412], ["O", 0.2127, 0.3898, 0.505], ["O", 0.4442, 0.2236, 0.2108], ["O", 0.379, 0.444, 0.3185], ["O", 0.4872, 0.3887, 0.5878], ["O", 0.4264, 0.7849, 0.3543], ["Sc", 0.625, 0.8885, 0.6889], ["Ti", 0.5889, 0.6556, 0.8383], ["Ti", 0.3951, 0.1121, 0.3005], ["Ti", 0.0616, 0.5066, 0.9378], ["O", 0.9166, 0.0816, 0.5767], ["O", 0.5961, 0.8225, 0.5106], ["O", 0.7382, 0.7139, 0.3907], ["O", 0.5355, 0.5721, 0.4688], ["N", 0.3023, 0.8318, 0.6108], ["O", 0.0828, 0.3157, 0.2627], ["O", 0.305, 0.7607, 0.8786], ["O", 0.617, 0.5296, 0.7477], ["O", 0.4757, 0.9963, 0.2132], ["O", 0.7266, 0.0217, 0.4188], ["Ti", 0.9861, 0.024, 0.9608], ["Sc", 0.9534, 0.6947, 0.1158], ["Sc", 0.4682, 0.8229, 0.1783], ["Ti", 0.1298, 0.1591, 0.3049], ["O", 0.165, 0.0576, 0.6403], ["O", 0.0744, 0.3365, 0.9487], ["O", 0.1393, 0.6468, 0.7221], ["O", 0.875, 0.3206, 0.7191], ["N", 0.5204, 0.1203, 0.9497], ["O", 0.0028, 0.8456, 0.6737], ["Ti", 0.0004, 0.7092, 0.7666], ["Sc", 0.8864, 0.9868, 0.7143], ["O", 0.5345, 0.0242, 0.6329], ["O", 0.6567, 0.2486, 0.5386], ["Sc", 0.1504, 0.4714, 0.6672], ["Ti", 0.6313, 0.4068, 0.5023], ["Ti", 0.7489, 0.8698, 0.4657], ["Ti", 0.2909, 0.6188, 0.8198], ["O", 0.3102, 0.8347, 0.1177], ["O", 0.7839, 0.8732, 0.6169], ["O", 0.266, 0.6253, 0.4687], ["O", 0.3119, 0.3736, 0.0898]]}, "run_times": ["r²SCAN and HSE06 on the channel's crystal in our DFT code (8 atoms): 120 s on 16 vCPUs (Intel Xeon).", "melt and quench of the insulator on the channel with PET-MAD, 10 runs (227 atoms): 478 to 1,334 s each on 16 vCPUs (AMD EPYC, Intel Xeon).", "r²SCAN relaxation of the stack in our DFT code, 10 runs (227 atoms): 184 to 626 s each on 16 vCPUs (AMD EPYC, Intel Xeon).", "melt, quench and vibrations of the glass with PET-MAD, on its energy's gradient, 6 runs (112 atoms): 3,132 to 5,152 s each on 4 vCPUs (AMD EPYC).", "r²SCAN relaxation of the glass in our DFT code, 6 runs (112 atoms): 120 to 508 s each on 16 vCPUs (AMD EPYC).", "levels of the glass in our DFT code, once with HSE06 and twice with dielectric-dependent PBE0, 6 runs (112 atoms): 300 to 1,060 s each on 16 vCPUs (AMD EPYC, Intel Xeon)."]}